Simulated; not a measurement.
{"formula": "Zr5CuBi3", "space_group": "P6_3/mcm", "property": "electron–phonon coupling and superconductivity", "method": {"name": "Harmonic phonons and their coupling to the electrons by linear response in PBEsol, with spin–orbit coupling, and then the isotropic Eliashberg equations, with an assumed μ* of 0.13, the conventional value (arXiv:cond-mat/9604124), which we take at the phonons' root mean square energy", "program": "dft", "known_error": "In our tests on 11 heavy superconductors it gave 0.4 to 3.4 times the measured transition temperatures, and typically 0.8 times."}, "notes": ["The mesh of phonons stands for a supercell 12 Å wide. The electrons' smearing of 0.4 eV, with which the phonons were calculated, can hide a weak charge-density wave. For the sums over the Fermi surface, the phonons and their coupling were interpolated onto a much denser mesh.", "A transition temperature of zero means that none was found down to 0.1 K.", "It's in PBEsol since we don't run r²SCAN's linear response with spin–orbit coupling."], "caution": "Some of these results are doubtful; see the notes after them.", "structure": {"cell": {"a": 8.778, "c": 5.907}, "sites": [["Zr", "4d", "1/3", "2/3", 0], ["Zr", "6g", 0.2582, 0, 0.25], ["Cu", "2b", 0, 0, 0], ["Bi", "6g", 0.6137, 0, 0.25]], "relaxed_in": "r²SCAN", "starting_structure": "a measured one from the Crystallography Open Database"}, "values": {"electron_phonon_coupling_lambda": 0.3, "lambda_by_the_element_that_moves": {"Zr": 0.15, "Cu": 0.03, "Bi": 0.12}, "three_lowest_branches_share_of_lambda_percent": 14, "most_strongly_coupled_share_of_the_zone_that_gives_half_of_lambda_percent": 45, "superconducting_temperature_K": 0.0, "superconducting_temperature_at_other_mu_star_K": {"0.10": 0, "0.16": 0}, "superconducting_temperature_anisotropic_K": 0.0, "sommerfeld_coefficient_with_phonon_enhancement_mJ_per_K2_per_mol_of_formula_units": 14, "states_of_both_spins_at_fermi_level_per_eV_per_atom": 0.49, "plasma_energy_eV": 2.7, "root_mean_square_fermi_speed_1e6_m_per_s": 0.35, "coupling_weighted_logarithmic_mean_phonon_energy_meV": 13, "coupling_weighted_root_mean_square_phonon_energy_meV": 16, "lambda_times_mean_square_phonon_energy_meV2": 77, "phonon_energy_below_which_half_of_lambda_lies_meV": 14, "highest_phonon_energy_meV": 30}, "ground_state": {"method": "r²SCAN", "program": "dft", "energy_above_hull_meV_per_atom": 0, "magnetic_order": "none"}, "notes_on_the_results": {"notes": ["The values aren't for the structure given, but for the one to which it relaxes again in PBEsol without spin–orbit coupling, where its volume is 3.0% smaller.", "With an eighth of the points on the mesh for the Fermi surface, λ comes out within 1%. The full mesh's density of states is within 3% of the converged one. The phonons' own mesh wasn't refined."]}, "run_times": {"this_property": ["PBEsol single point, 2 runs (18 atoms): 9 s (36 k-points) and 23 s (324 k-points) on 4 vCPUs (AMD EPYC).", "PBEsol relaxation (18 atoms, 175 k-points, 6 steps): 8 s on 16 vCPUs (AMD EPYC).", "PBEsol+SOC DFPT electron–phonon coupling with its ground state, Boltzmann resistivity and Eliashberg equations (18 atoms, 6×6×6 k-mesh, 2×2×2 q-mesh, 14×14×14 fine k- and q-mesh): 71 min on 60 vCPUs (AMD EPYC).", "Together these used 71 vCPU-hours."]}}